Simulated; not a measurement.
{"formula": "LaPO4", "space_group": "P2_1/c", "property": "the thermal expansion, the Grüneisen parameter, and the volume and bulk modulus when warm", "method": {"name": "quasi-harmonic phonons, starting from the crystal as relaxed in r²SCAN", "program": "The DFT code; the learned potential PET-MAD; the learned potential PET-OMat", "settings": {"functional": "r2SCAN", "axes": false}, "run_in": "r²SCAN", "by_quantity": ["bulk modulus: r²SCAN, Reuss's bound at 300 K", "Grüneisen parameter: r²SCAN, quasi-harmonic to first order, at 300 K", "heat capacity: r²SCAN, quasi-harmonic to first order, at constant pressure, with the electrons' part, if any, at 300 K", "linear thermal expansion: r²SCAN, quasi-harmonic to first order, at 300 K; a mean over directions", "mean linear thermal expansion: r²SCAN, quasi-harmonic to first order; a mean over directions"], "in_general": "Phonons at a few wavevectors are calculated with the crystal pulled and pushed, after relaxing it in the chosen functional. Grüneisen's relation gives the expansion, at the volume of 0 K. Further anharmonicity and magnetic disorder are left out. For 50 simple crystals at 300 K, PBEsol and r²SCAN were typically 5–10% off measurement, and one time in ten a quarter off (Adachi, 2009; Corruccini and Gniewek, 1961; others). The DFT code gives the forces and stresses. Our own scripts take the compliance and the phonons by finite differences, and sum over the modes. Learned potentials, on structures that they relaxed, usually guide the choice of wavevectors and swelling.", "caveats": ["Learned potentials only chose its wavevectors and screened its stability.", "This first-order formula was chosen here over the full quasi-harmonic one because it matched measured expansions better, and this crystal may have been among those compared."]}, "caution": "Some of these results are doubtful; see the notes after them.", "values": {"mean_linear_thermal_expansion_at_300_K_by_r²SCAN_in_10⁻⁶/K": 8.1, "mean_linear_thermal_expansion_from_300_to_1000_K_by_r²SCAN_in_10⁻⁶/K": 9.1, "mean_Grüneisen_parameter_at_300_K_by_r²SCAN": 1.22, "thermal_pressure_coefficient_at_300_K_by_r²SCAN_in_MPa/K": 2.67, "Reuss_bulk_modulus_at_300_K_by_r²SCAN_in_GPa": "107.2 (and 113.2 at 0 K without vibrations)", "heat_capacity_at_constant_pressure_at_300_K_by_r²SCAN_in_J/(K·mol_of_atoms)": 17.1, "volume_at_300_K_with_vibrations_by_r²SCAN_in_Å³_per_atom": "13.0 (and 12.86 without them)", "mean_linear_thermal_expansion_at_300_K_in_the_full_quasi-harmonic_approximation_by_r²SCAN_in_10⁻⁶/K": 8.5, "share_of_the_positive_part_of_the_expansion_at_300_K_that_modes_with_a_negative_Grüneisen_parameter_cancel_by_r²SCAN_in_%": 0}, "structure": {"cell": {"a": 6.511, "b": 7.098, "c": 8.299, "beta": 126.42}, "sites": [["La", "4e", 0.1818, 0.16, 0.2826], ["P", "4e", 0.3078, 0.6637, 0.1953], ["O", "4e", 0.1172, 0.6694, 0.6194], ["O", "4e", 0.1959, 0.5078, 0.2507], ["O", "4e", 0.3292, 0.6074, 0.0264], ["O", "4e", 0.4187, 0.215, 0.1291]], "relaxed_in": "r²SCAN", "starting_structure": "a measured one from the Crystallography Open Database"}, "notes_on_the_results": {"notes": ["Thermal expansion, quasi-harmonic to first order, in the DFT code with r²SCAN. The phonons are frozen waves at one special wavevector, in a supercell of 48 atoms, with the crystal pulled and pushed by up to 0.8%. The wavevectors were chosen by the learned potentials PET-MAD and PET-OMat, which give 8.3 and 9.8 × 10⁻⁶/K for the mean coefficient, on structures that the potentials relaxed and DFT didn't. In our tests on smaller cells such a set typically missed a denser one's mean coefficient by 1%, and one time in ten by 4%.", "At 300 K the mean linear coefficient is 8.1 × 10⁻⁶/K. The mean coefficient is 4.8 at 100 K, 7.1 at 200 K, 8.6 at 400 K, 9.0 at 500 K, 9.3 at 700 K, 9.6 at 1000 K and 9.7 at 1300 K, and averages 9.1 from 300 to 1000 K. The modes and the stiffness are kept as at 0 K, so a real crystal's coefficient usually rises further when hot.", "At 300 K the coefficient is the mean Grüneisen parameter, 1.22, times the heat capacity, 2.18 J/(K cm³), over three times the bulk modulus, 109.7 GPa by Reuss's bound, all at the volume that zero-point motion gives at 0 K. The first two multiply to the thermal pressure coefficient, by which the pressure rises at fixed volume: 2.67 MPa/K. The full quasi-harmonic approximation, which lets the crystal soften as it swells and here, as a simplification, takes each frequency as a straight line in the strain, gives 8.5 × 10⁻⁶/K, and in insulators tends to overshoot.", "The lowest third of the modes, at 147 cm⁻¹ on average and with 45% of their kinetic energy on La, have a Grüneisen parameter of 1.58, and add 4.9 × 10⁻⁶/K to the mean coefficient. For the middle third (355 cm⁻¹, 84% on O) those are 1.10 and 2.8, and for the highest (875 cm⁻¹, 71% on O) 0.40 and 0.4. In our test, a finer set of wavevectors typically moved such a parameter by under 0.1, but by up to 0.4, and a frequency by up to 6%. No mode at these wavevectors has a negative Grüneisen parameter.", "Zero-point motion changes the static crystal's volume by +0.63%, and warming to 300 K by a further +0.48%, which makes 13.00 Å³ per atom. That takes the bulk modulus from the static crystal's 113.2 GPa to 107.2. The heat capacity at 300 K is 17.0 J/(K·mol of atoms) at constant volume, and 17.1 at constant pressure.", "The calculated modes' frequencies follow, in cm⁻¹ at the volume of 0 K, with each one's Grüneisen parameter under an even pressure in brackets. At q = (1/2, 1/2, 0): 2 × 89 (2.74), 2 × 97 (2.50), 2 × 107 (1.44), 2 × 118 (1.57), 2 × 128 (1.44), 2 × 142 (1.26), 2 × 157 (1.64), 2 × 165 (0.90), 2 × 167 (1.51), 2 × 190 (1.07), 2 × 199 (1.25), 2 × 203 (1.63), 2 × 213 (2.16), 2 × 232 (1.53), 2 × 243 (1.11), 2 × 257 (1.99), 2 × 266 (1.53), 2 × 283 (1.22), 2 × 385 (0.75), 2 × 392 (0.59), 2 × 448 (0.42), 2 × 467 (0.47), 2 × 532 (0.17), 2 × 541 (0.20), 2 × 557 (0.36), 2 × 564 (0.37), 2 × 618 (0.29), 2 × 631 (0.32), 2 × 947 (0.46), 2 × 952 (0.49), 2 × 981 (0.41), 2 × 997 (0.54), 2 × 1016 (0.52), 2 × 1043 (0.60), 2 × 1068 (0.52), 2 × 1122 (0.48). Here q is in the reciprocal axes of the conventional cell.", "In DFT the crystal is stable at the wavevectors that were calculated, near the volume that zero-point motion gives it, and hasn't been tested elsewhere. It is stable throughout the zone in the learned potentials PET-MAD and PET-OMat, on structures that the potentials relaxed and DFT didn't. Left out are defects, melting and other changes of phase, and any anharmonicity beyond the modes' shift with strain."], "on_the_method": {"caveats": ["The wavevectors were chosen by the learned potentials PET-MAD and PET-OMat, which give 8.3 and 9.8 × 10⁻⁶/K for the mean coefficient, on structures that the potentials relaxed and DFT didn't. In our tests on smaller cells such a set typically missed a denser one's mean coefficient by 1%, and one time in ten by 4%.", "For the middle third (355 cm⁻¹, 84% on O) those are 1.10 and 2.8, and for the highest (875 cm⁻¹, 71% on O) 0.40 and 0.4. In our test, a finer set of wavevectors typically moved such a parameter by under 0.1, but by up to 0.4, and a frequency by up to 6%."]}}, "run_times": {"this_calculation": ["The learned potential PET-MAD, relaxation, and quasi-harmonic phonons in supercells (24-atom unit cell): 7.8 min on 4 vCPUs (AMD EPYC).", "The learned potential PET-OMat, relaxation, and quasi-harmonic phonons in supercells (24-atom unit cell): 5.3 min on 4 vCPUs (AMD EPYC).", "r²SCAN single point, 84 runs: from 7 s (24 atoms, 90 k-points) to 3.0 min (48 atoms, 3×3×3 k-mesh) on 16 vCPUs, summing to 37 min.", "Together these used 11 vCPU-hours."]}}